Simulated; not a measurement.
{"material": "amorphous C₄₆Si₄₆H₈ at 2.660 g/cm³", "nominal_atomic_percent": {"C": 46.0, "H": 8.0, "Si": 46.0}, "how_its_cells_were_made": "Learned potentials (NEPs) cooled 6 melts of about 106 atoms (starting temperature 3600 to 4000 K) at 7.8 to 35 K/ps, at the stated density. Of several coolings of each, the amorphous one of lowest energy was annealed by the learned potential PET-MAD. The amorphous ones were 3 from the NEP fitted to PBEsol. VASP, in r²SCAN+rVV10 without spin, then relaxed each glass's atoms at 0 K. Springs hindered gas molecules from forming while it was hot. The density is an input. So fast a quench leaves far more dangling bonds than a real film has, and the composition may really crystallise or unmix.", "cell": "Number 1 of 3. One cell's values scatter about the glass's.", "atoms_in_the_cell": {"C": 48, "H": 8, "Si": 48}, "structure": {"method": "A learned potential's quench, last relaxed in r²SCAN+rVV10 by our DFT code.", "cubic_cell_side_angstrom": 10.646, "positions_angstrom": {"C": [[6.15, 3.77, 6.12], [1.44, 6.05, 10.24], [0.57, 1.95, 7.38], [2.16, 7.62, 4.87], [3.65, 5.62, 5.69], [3.02, 9.31, 2.43], [9.87, 6.93, 5.53], [0.32, 9.32, 3.39], [4.38, 8.8, 6.65], [1.82, 7.88, 7.73], [2.31, 3.05, 9.72], [7.94, 1.58, 7.78], [10.26, 6.35, 2.21], [5.08, 2.41, 8.68], [2.97, 6.29, 2.25], [7.67, 9.13, 6.91], [5.75, 8.81, 1.35], [9.44, 6.98, 8.51], [5.61, 10.3, 3.58], [10.36, 1.21, 10.12], [0.59, 3.79, 1.66], [2.55, 10.49, 5.47], [2.54, 0.1, 8.69], [4.24, 5.36, 8.58], [7.27, 4.45, 8.78], [0.76, 9.04, 0.1], [8.77, 10.25, 1.93], [1.22, 4.66, 4.53], [9.32, 3.81, 6.42], [3.6, 8.19, 10.24], [8.35, 9.46, 10.07], [10.04, 4.03, 9.55], [9.53, 6.87, 0.93], [6.35, 2.68, 3.15], [1.22, 5.05, 7.49], [8.06, 4.32, 1.12], [5.71, 0.91, 5.94], [0.3, 1.8, 4.22], [10.29, 10.02, 8.03], [8.81, 4.12, 3.94], [7.46, 1.91, 10.64], [6.31, 7.53, 9.03], [8.35, 0.91, 4.75], [4.11, 0.71, 0.58], [5.73, 10.2, 9.09], [8.1, 8.19, 3.8], [5.13, 3.72, 0.47], [2.99, 2.64, 6.51]], "H": [[0.1, 9.87, 7.05], [6.68, 6.66, 1.51], [2.7, 2.75, 3.15], [1.12, 7.54, 5.2], [6.09, 6.46, 6.64], [1.21, 0.57, 1.66], [4.63, 4.48, 1.08], [6.29, 5.41, 3.86]], "Si": [[9.92, 7.68, 3.6], [2.35, 4.87, 9.03], [10.6, 3.71, 7.73], [8.72, 0.56, 0.29], [2.26, 1.95, 8.18], [7.82, 6.11, 0.74], [2.07, 9.25, 4.12], [6.66, 3.03, 1.38], [4.61, 10.28, 1.99], [1.85, 7.79, 9.75], [9.55, 8.77, 0.66], [9.76, 1.15, 8.25], [1.26, 3.17, 3.31], [9.35, 2.56, 4.89], [4.64, 6.98, 9.3], [4.0, 2.38, 10.4], [0.27, 6.78, 7.24], [7.52, 0.4, 6.38], [9.76, 0.17, 3.55], [7.06, 9.27, 2.72], [7.69, 6.26, 9.02], [1.55, 1.5, 5.7], [3.98, 10.16, 9.8], [4.9, 2.38, 6.74], [10.24, 5.99, 9.94], [6.47, 1.19, 4.16], [0.56, 2.92, 10.59], [2.28, 4.39, 6.1], [7.67, 3.47, 7.21], [9.92, 5.06, 5.12], [9.51, 4.52, 2.27], [8.27, 7.98, 5.53], [3.17, 7.32, 6.38], [5.5, 4.11, 9.31], [2.6, 6.02, 4.07], [6.55, 8.98, 10.28], [5.94, 8.91, 7.71], [5.16, 5.29, 6.62], [4.59, 10.22, 5.31], [6.53, 1.28, 9.1], [1.38, 5.65, 1.47], [8.32, 3.58, 10.1], [1.34, 9.74, 1.75], [3.85, 7.86, 1.53], [2.66, 9.61, 7.19], [0.79, 10.41, 9.49], [6.84, 4.07, 4.23], [8.93, 8.86, 8.4]]}}, "density": {"method": "It's an input.", "g_per_cm3": 2.66}, "pressure": {"method": "The static pressure at that density, in r²SCAN+rVV10 by our DFT code.", "known_error": "It was within 1.5 GPa of VASP's in 19 films. It depends on the quench, and isn't a prediction of a deposited film's stress.", "gpa": -7.7}, "thermal_conductivity": {"method": "Calculated by the harmonic theory of Allen and Feldman, in r²SCAN+rVV10 without spin, by our plane-wave PAW DFT code. That relaxed the cell's atoms again at its volume, to 0.003 eV/Å, and found its force constants by perturbation theory, at 500 eV and the k-point (¼, ¼, ¼). They were interpolated to 4×4×4 wavevectors. The long-ranged forces of the Born charges are left out in this cell, where the filled and empty levels at that k-point, which may be a defect's, lie within 0.5 eV, and the levels there are smeared by 0.05 eV. A mode's diffusivity sums its couplings to the others by the heat flux, and we gave that sum's delta function a Gaussian's standard deviation of 1.8 meV, which is four spacings of the lower half of the modes. The modes have Bose–Einstein statistics, and the structure is frozen at every temperature. Anharmonicity, the long free paths of sound waves, any electrons' heat and a film's interfaces are left out.", "known_error": "It failed its check, and can read far too low. For 17 films of silicon nitride, silicon and carbon at room temperature, it gave a median 0.7 of the measured value, and 0.4 to 1.0 for eight in ten. It told them apart no better than one constant does. Hydrogenated silicon came out at a third of the measured value, and a bulk diamond-like carbon at under a tenth. Three carbon films read 0.8 to 1.5 at room temperature, and 0.4 to 0.9 at 100 K.", "cautions": ["Some of these results are doubtful; see the notes after them."], "at_300_k_w_per_m_k": 1.35, "along_x_y_and_z_at_300_k_w_per_m_k": [1.31, 1.35, 1.4], "by_temperature_w_per_m_k": {"100 K": 0.548, "150 K": 0.866, "200 K": 1.09, "250 K": 1.24, "300 K": 1.35, "400 K": 1.49, "500 K": 1.56, "600 K": 1.6}, "notes_on_the_results": {"cautions": ["In this cell, halving or doubling the Gaussian changes the value at 300 K by 15%.", "In this cell, halving or doubling the Gaussian changes the value at 100 K by 30%."]}}, "notes_on_the_results": {"remarks": ["3 of the 6 melts ended with crystallites or stacked layers, and are left out."]}, "run_times": ["r²SCAN+rVV10 relaxation, perturbation theory and Allen–Feldman sums in our DFT code (104 atoms): 496 s on 16 vCPUs (AMD EPYC)."]}